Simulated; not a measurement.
{"formula": "CaAlOsO6", "space_group": "P-31c", "property": "magnetic ground state among collinear orders", "method": {"name": "r²SCAN", "program": "dft", "known_error": "On oxides and halides that come out as metals without a U in our tests, it told rightly whether a magnet has a net moment or is an antiferromagnet in 25 of 44, and gave moments to 32 of 38 that have no magnetic order. Its competing phases and elements may have used any of our builds. Put on one zero, their energies agreed within 0.13 meV per atom in nine of ten, but about one magnetic run in fifty ended in another state."}, "notes": ["The moments are spins alone, and a site's is that within a sphere whose radius is about 0.4 of its atom's shortest bond. That holds only a third to three quarters of a 4d or 5d ion's spin.", "The values with spin–orbit coupling rest on a further run, with no atom moved and the spins started along c. All the others leave it out.", "The polarisation is averaged over about 0.1 eV.", "Without a U, r²SCAN can turn an insulating oxide or halide with moments into a metal.", "The magnetic orders were compared without spin–orbit coupling, which is strong on Os, and can change which is lowest.", "r²SCAN can give a metal moments that are too large, or that the real one lacks, and can choose the wrong order."], "caution": "Some of these results are doubtful; see the notes after them.", "values": {"magnetic_order": "ferromagnetic", "kind_of_order_is_decided_in_this_method": false, "net_moment_μB_per_formula_unit": 1.0, "magnetisation_T": 0.11, "site_moments_μB": {"Os": 0.46, "O": 0.03}, "spin_polarisation_at_fermi_level_percent": 100, "whole_band_gap_of_the_insulating_spin_eV": 2.02, "with_spin_orbit": {"sizes_of_spin_moments_μB": {"Os": 0.42}, "net_spin_moment_μB_per_formula_unit": 0.91}, "without_it_on_the_same_k_points": {"sizes_of_spin_moments_μB": {"Os": 0.46}, "net_spin_moment_μB_per_formula_unit": 1.0}, "list_of_orders": [{"order": "parallel spins", "energy_meV_per_magnetic_atom": 0}, {"order": "spins opposed in none of the Os–Os pairs at 5.00 Å and half at 5.78 Å", "energy_meV_per_magnetic_atom": 0.8}, {"order": "spins opposed in none of the Os–Os pairs at 5.00 Å and all at 5.78 Å", "energy_meV_per_magnetic_atom": 1.6}, {"order": "spins opposed in 2/3 of the Os–Os pairs at 5.00 Å and 2/3 at 5.78 Å", "energy_meV_per_magnetic_atom": 15.6}]}, "structure": {"cell": {"a": 4.998, "c": 10.026}, "sites": [["Ca", "2b", 0, 0, 0], ["Al", "2c", "1/3", "2/3", 0.25], ["Os", "2d", "2/3", "1/3", 0.25], ["O", "12i", 0.0012, 0.3754, 0.6465]], "relaxed_in": "r²SCAN", "starting_structure": "a calculated one from the Alexandria database"}, "ground_state": {"method": "r²SCAN", "program": "dft", "energy_above_hull_meV_per_atom": 28}, "notes_on_the_results": {"notes": ["By their coarse meshes of k-points, the list's energies can be several meV off.", "The magnetic order is undecided, since the lowest states are too close to rank with confidence. One of them has opposed spins and no net moment, and the values are for another.", "This is the lowest state found from seven collinear starts. The list's distances and energies, per Os, are from rougher runs with fewer k-points, on the structure relaxed from parallel spins. With the full k-points, and relaxed only where that promised a gain, the best other state lies 0.8 meV per Os higher. The list leaves out further states, from +15.7 up.", "The Os ions lie on a symmetry axis and, by a rough count from the net moment, may have their d level partly filled, and no run started from a Jahn–Teller distortion that alternates from ion to ion. So r²SCAN could have missed a gap that needs such a distortion, or an order of the orbitals or charges.", "It is a half-metal, with its gap in the minority spin.", "Spin–orbit coupling takes the ground state's density of states at the Fermi level from 0.11 to 0.18 per eV per atom."]}}